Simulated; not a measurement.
{"formula": "NiPt6Au", "space_group": "P4/mmm", "property": "Mössbauer parameters", "of": {"nucleus": "197Au"}, "method": {"name": "r²SCAN", "program": "dft", "known_error": "Those of linear gold(I) were 11 to 38% too small, and those of square-planar gold(III) up to 1.9 mm/s off, most of all where the measured one is near zero. These runs use the DFT code's usual PAW data, as the ground state did."}, "notes": ["The hyperfine field rests on the calculated magnetic order, leaves out its orbital and dipolar parts, which can be as large, and isn't given as a value. It has hardly been tested at this nucleus, and may be several times off.", "Spin–orbit coupling is left out, which can move the gradients at and beside Pt and Au. In our tests it moved some heavy elements' by next to nothing, and Bi's in Bi₂Se₃ by over half.", "The gradients are those of the magnetic state, whose order, uneven filling of the orbitals or slight distortion can give a site a gradient or an asymmetry that the structure's symmetry forbids.", "The remaining notes are on the crystal's structure and ground state.", "r²SCAN can give a metal moments that are too large, or that the real one lacks, and can choose the wrong order."], "values": {"sites": {"Au": {"isomer_shift_mm_per_s": null, "quadrupole_splitting_mm_per_s": 0.24, "Vzz_1e21_V_per_m2": 2.24, "asymmetry": 0, "Vzz_axis": "along c", "contact_hyperfine_field_T": null}}}, "structure": {"cell": {"a": 3.92, "c": 7.838}, "sites": [["Ni", "1a", 0, 0, 0], ["Pt", "1c", 0.5, 0.5, 0], ["Pt", "1d", 0.5, 0.5, 0.5], ["Pt", "4i", 0, 0.5, 0.2372], ["Au", "1b", 0, 0, 0.5]], "relaxed_in": "r²SCAN", "starting_structure": "a calculated one from the Alexandria database"}, "ground_state": {"method": "r²SCAN", "program": "dft", "energy_above_hull_meV_per_atom": 35, "magnetic_order": "antiferromagnetic"}, "notes_on_the_results": {"notes": ["The parameters are for atoms at rest. Velocities are for the γ ray of 77.3 keV. The splitting has the sign of eQVzz, for the ground level's tabulated quadrupole moment Q of +547 mb (Stone, IAEA, INDC(NDS)-0833, 2021).", "At Au the isomer shift comes out as −0.15 mm/s.", "At Au the calculation gives a contact hyperfine field of zero.", "By Löwdin's projections in the DFT code, Au's d orbitals hold 9.67 electrons, and dxy + dx²−y² − (dxz + dyz)/2 − dz² is −0.01, with z along the axis of Vzz. These counts move charge from anions to cations, so they compare only between sites with like neighbours, and to about 0.03 electron. A positive imbalance makes Vzz more positive, but uneven p orbitals, which aren't counted, often outweigh it.", "The isomer shift is against a source in Pt, from the density at the nucleus by a straight line that is fitted to the measured shifts of 12 sites. It misses those by nearly a fifth of their range, so the shift isn't given as a value."]}, "run_times": {"this_property": ["r²SCAN single point with electric field gradients (16 atoms, 800 k-points, spin-polarised): 2.7 min on 16 vCPUs (Intel Xeon).", "r²SCAN single point with electric field gradients on a coarser k-mesh as a check (16 atoms, 392 k-points, spin-polarised): 1.9 min on 4 vCPUs (Intel Xeon).", "r²SCAN single point (16 atoms, 400 k-points, spin-polarised): 62 s on 16 vCPUs (AMD EPYC).", "Together these used 67 vCPU-minutes."]}}